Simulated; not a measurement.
{"formula": "USb2", "space_group": "P4/nmm", "property": "orbital make-up of the electronic states", "method": {"name": "r²SCAN+rVV10, with Löwdin's projections of the states", "program": "our DFT code", "known_error": "In our tests on 61 crystals, our DFT code and VASP agreed within 0.05 eV on a centre and 1 point on a share nine times in ten, but another choice of orbitals often changes a share by 10 to 60% of itself, and typically moves a centre by 0.1 eV, or by 0.3 for an early metal's d and 0.7 for a metal's p."}, "notes": ["Our DFT code projects the states on free atoms' orbitals, made orthogonal by Löwdin's method, and our own script averages over energy, so counts and shares are approximate.", "A shell's centre is the mean energy of the middle 80% of its filled states, over all its element's atoms, and its marks are the means around their 10% and 90% points. Its count includes its share of the bonds, so a formally empty shell has one too.", "Energies are from the Fermi level, and states are counted down to −12 eV, or −17 for U 6d, Sb 5s and Sb 5p. A shell may have gaps between its marks, so its centre is a mean and needn't be a level. Weight in a distant band can pull a mark far out, and the centre too.", "In reality the 5f states of U are much changed by spin–orbit coupling and by correlation, which are left out, so their figures are only a rough guide.", "Densities of states are of both spins, and are converged to about 5%, except beside narrow peaks and in dips. Those at the Fermi level are averaged over about 0.1 eV, so beside a steep edge they take in its tail.", "The rest of the states lies in shells that aren't named, such as most elements' outer s, or in no orbital, as between the atoms. Most metals' empty p shells aren't projected on, so their neighbours' counts and shares take in part of that weight.", "The d shell of U is wide enough to take in part of the neighbours' states, so its weight in the filled states and at the Fermi level can be too high.", "These states are calculated without spin–orbit coupling, which would split Sb 5p.", "The remaining notes are on the crystal's structure and ground state.", "A partly filled 5f shell has several states in r²SCAN, and a calculation can end in one that is up to 0.1 eV per atom above the lowest, with another gap and another ranking of the magnetic orders. In our tests, r²SCAN's volumes for metals with moments on uranium ran from 4% too small to 7% too large.", "DFT can miss strong correlation in the 5f bands of uranium, so the real states at the Fermi level may be quite different.", "r²SCAN+rVV10 can give a metal moments that are too large, or that the real one lacks, and can choose the wrong order."], "caution": "The crystal's structure or ground state is in some doubt; see the notes after the results.", "structure": {"origin_choice": 2, "cell": {"a": 4.316, "c": 8.841}, "sites": [["U", "2c", 0.25, 0.25, 0.2799], ["Sb", "2a", 0.75, 0.25, 0], ["Sb", "2c", 0.25, 0.25, 0.6392]], "relaxed_in": "r²SCAN+rVV10", "starting_structure": "a measured one from the Crystallography Open Database"}, "values": {"filled_shells": {"U 6d": {"electrons_per_atom": 2.8, "centre_eV": null, "lower_mark_eV": null, "upper_mark_eV": -1.0}, "U 5f": {"electrons_per_atom": 3.0, "centre_eV": -0.76, "lower_mark_eV": -1.9, "upper_mark_eV": -0.3}, "Sb 5s": {"electrons_per_atom": 1.5, "centre_eV": -9.13, "lower_mark_eV": -11.1, "upper_mark_eV": -5.7}, "Sb 5p": {"electrons_per_atom": 3.2, "centre_eV": -2.56, "lower_mark_eV": -5.5, "upper_mark_eV": -0.8}}, "states_at_the_fermi_level_per_eV_per_atom": 0.57, "mean_states_per_eV_per_atom_in_ranges_from_the_fermi_level": {"−1.5 to 0 eV": 1.07, "−0.3 to 0 eV": 0.59, "0 to 0.3 eV": 0.7, "0 to 1.5 eV": 1.31}, "shares_at_the_fermi_level_percent": {"U 5f": 61, "Sb 5p": 26, "U 6d": 8, "Sb 5s": 3, "the rest": 2}, "states_at_the_fermi_level_per_eV_per_atom_of_its_element": {"U 6d": 0.14, "U 5f": 1.05, "Sb 5s": 0.026, "Sb 5p": 0.22}}, "ground_state": {"method": "r²SCAN+rVV10", "program": "our DFT code", "energy_above_hull_meV_per_atom": 0, "magnetic_order": "antiferromagnetic"}, "notes_on_the_results": {"notes": ["Part of U 6d lies far down, among the s bands, which pull its lower mark down to −9.0 eV, and can pull its centre too, which comes out at −3.18 eV, so neither is given as a value.", "Within 1.5 eV of the Fermi level the density of states, per eV and atom and averaged over about 0.1 eV, is highest (2.07) at +1.35 eV. Within 1.5 eV of the Fermi level it is lowest (0.53) at +0.05 eV.", "The remaining notes are on the crystal's structure and ground state.", "The ground state's moments on uranium are the spins alone, without the orbital moments that spin–orbit coupling brings. The real moments on uranium, and their order, may be quite different, and in many such metals they vanish.", "In its magnetic order, a distortion strains the crystal by up to 1.5% and shifts atoms by up to 0.02 Å, which is averaged out in the structure that is given."]}, "run_times": {"this_property": ["Our DFT code, r²SCAN+rVV10 single point with density of states (12 atoms, 128 k-points, 1,024-point k-mesh for the density of states, spin-polarised): 1.7 min on 16 vCPUs (AMD EPYC)."]}}